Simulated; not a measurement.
{"material": "amorphous Ta₀.₇La₀.₃O₁.₆N₀.₄ on GaN", "family": "amorphous insulators on GaN and silicon carbide", "design": {"channel": "GaN", "host": "Ta", "guest": "La", "share": 0.3, "nitrogen": 0.2}, "what": "one cell of amorphous Ta₀.₇La₀.₃O₁.₆N₀.₄", "formula": "La10Ta23N13O53", "method": "Quenched from the melt with the learned potential PET-MAD, which also gave the vibrations, and relaxed with its cell in r²SCAN (our DFT code). The gap with vibrations is from one snapshot, so its difference from the gap at rest is noisy. A gap is at Γ. It passes over one filled level for every 20 anions, and up to as many empty ones that are spread over fewer than ten atoms. The optical permittivity is from r²SCAN in VASP.", "check_against_measurements": {"summary": "Barriers for holes were compared with 18 photoemission values from three groups, mostly of simple oxides on GaN. A change of insulator within one group's values was 0.63 eV off, against 1.03 eV for predicting no change, but among the metal oxides alone it was hardly better than predicting no change. Barriers for electrons failed the same check (1.6 eV off, no better than no change), and oxynitrides, the interface's own dipole and the other properties are unchecked.", "properties": {"barrier for holes": {"bar": "missed, with an error in a change of 0.63 eV, where 0.5 was allowed and predicting no change gives 1.03", "least_change_taken_as_resolved": "0.65 eV"}}, "failed": {"barrier for electrons": "an error in a change of 1.63 eV, against a bar of 0.50 and 1.60 for predicting no change"}}, "known_limit": "Against 12 measured cases on GaN and SiC, ten of this method's conduction edges were within about 0.8 eV, as often high as low. MgO's was about 3 eV too low, and that of an oxide of Al and Ti 1.5 eV too high. So a change in the barrier for electrons between insulators was no better than predicting none.", "caveats": ["By our own rule, a cell is partly crystallised if its cations' strongest Bragg peak is over half a perfect crystal's. Glassy ones have 0.15 to 0.4 of it, and some lie between.", "The hybrid's gaps of these glasses can miss those of real films by about 2 eV either way. Silica's is 9.9 eV against a measured 8.9 (Afanas'ev and Stesmans, 2000), and MgO's barriers on GaN are 2.3 eV for holes and 0.1 for electrons, against a measured 1.2 and 2.8 (Supardan and colleagues, 2019)."], "quench_ps": 14.1, "partly_crystallised": false, "density_g_cm3": 7.561, "optical_permittivity_zz": 4.662, "gap_ev": {"r2scan": 3.238, "hse06": 4.104, "dielectric_dependent_pbe0": 4.571, "dielectric_dependent_pbe0_with_vibrations": 4.424}, "cations": {"La": {"anions_around": 7.7, "median_bond_angstrom": 2.533}, "Ta": {"anions_around": 5.565, "median_bond_angstrom": 1.986}}, "largest_force_left_ev_angstrom": 0.049, "structure_from_learned_potential": {"lattice_angstrom": [[11.373, 0.0, 0.0], [0.0, 11.373, 0.0], [0.0, 0.0, 11.373]], "sites_fractional": [["O", 0.7541, 0.6691, 0.2532], ["La", 0.4199, 0.1688, 0.047], ["Ta", 0.8109, 0.8357, 0.9008], ["O", 0.09, 0.3659, 0.7592], ["N", 0.8641, 0.6918, 0.8192], ["O", 0.1162, 0.0459, 0.8867], ["O", 0.6144, 0.3718, 0.5015], ["La", 0.5041, 0.8938, 0.8561], ["O", 0.7926, 0.3364, 0.9549], ["O", 0.6043, 0.5893, 0.6496], ["Ta", 0.434, 0.1832, 0.7341], ["O", 0.2486, 0.5062, 0.9359], ["O", 0.8701, 0.3699, 0.1828], ["O", 0.285, 0.7505, 0.4964], ["N", 0.8669, 0.3326, 0.4573], ["Ta", 0.024, 0.679, 0.8974], ["O", 0.7255, 0.1381, 0.0916], ["O", 0.0628, 0.2815, 0.9583], ["Ta", 0.6427, 0.7024, 0.5136], ["O", 0.0816, 0.4521, 0.1698], ["O", 0.802, 0.6226, 0.5156], ["Ta", 0.4642, 0.0958, 0.3576], ["O", 0.9135, 0.1818, 0.7985], ["O", 0.8295, 0.1068, 0.398], ["Ta", 0.3707, 0.8738, 0.5906], ["O", 0.9435, 0.0303, 0.6047], ["O", 0.0878, 0.9914, 0.3942], ["N", 0.1259, 0.9422, 0.1176], ["Ta", 0.8244, 0.0778, 0.7066], ["O", 0.0816, 0.2076, 0.5432], ["La", 0.0684, 0.1548, 0.1184], ["Ta", 0.931, 0.3488, 0.8553], ["N", 0.1879, 0.7542, 0.9098], ["O", 0.3786, 0.523, 0.7307], ["O", 0.604, 0.0996, 0.4401], ["O", 0.5219, 0.0701, 0.2081], ["O", 0.9195, 0.0268, 0.167], ["Ta", 0.311, 0.6587, 0.8345], ["O", 0.6548, 0.7394, 0.9361], ["O", 0.2675, 0.64, 0.1329], ["O", 0.533, 0.8206, 0.5574], ["Ta", 0.7187, 0.2487, 0.4582], ["La", 0.1461, 0.1046, 0.6994], ["O", 0.2684, 0.1176, 0.1972], ["O", 0.6836, 0.2812, 0.2905], ["Ta", 0.7239, 0.2928, 0.1128], ["La", 0.7246, 0.9856, 0.243], ["O", 0.3279, 0.2037, 0.6015], ["Ta", 0.4905, 0.4641, 0.625], ["Ta", 0.1844, 0.9166, 0.9608], ["O", 0.5379, 0.5978, 0.1569], ["Ta", 0.2378, 0.4839, 0.1278], ["O", 0.7373, 0.8139, 0.4289], ["N", 0.7495, 0.9564, 0.7964], ["Ta", 0.9296, 0.5354, 0.101], ["O", 0.8529, 0.4314, 0.7363], ["O", 0.5175, 0.1168, 0.8656], ["N", 0.9793, 0.8585, 0.9379], ["O", 0.9358, 0.8262, 0.2877], ["N", 0.0514, 0.2351, 0.3146], ["Ta", 0.6595, 0.7071, 0.1179], ["La", 0.5292, 0.4302, 0.3029], ["O", 0.9357, 0.5595, 0.3063], ["Ta", 0.9923, 0.125, 0.4304], ["N", 0.3528, 0.973, 0.401], ["La", 0.3982, 0.7145, 0.2676], ["O", 0.5238, 0.3246, 0.713], ["Ta", 0.9595, 0.8649, 0.1179], ["La", 0.2434, 0.3155, 0.4445], ["O", 0.0852, 0.4486, 0.4472], ["La", 0.9882, 0.5393, 0.6146], ["Ta", 0.2019, 0.3501, 0.8885], ["Ta", 0.2535, 0.9581, 0.2475], ["N", 0.9733, 0.5018, 0.9401], ["O", 0.425, 0.0131, 0.6803], ["N", 0.363, 0.7838, 0.7265], ["O", 0.3403, 0.9742, 0.9488], ["Ta", 0.9689, 0.3876, 0.3405], ["O", 0.0154, 0.7295, 0.491], ["N", 0.9953, 0.6841, 0.0865], ["Ta", 0.8664, 0.7013, 0.3703], ["N", 0.7885, 0.8473, 0.0791], ["N", 0.3064, 0.2321, 0.834], ["O", 0.4296, 0.6957, 0.9304], ["O", 0.5663, 0.3345, 0.0944], ["La", 0.7182, 0.551, 0.855], ["O", 0.5804, 0.8232, 0.2008], ["O", 0.4172, 0.2518, 0.3507], ["O", 0.1863, 0.8039, 0.3063], ["O", 0.3958, 0.4569, 0.4957], ["O", 0.5569, 0.6255, 0.4049], ["O", 0.7257, 0.1745, 0.6202], ["O", 0.7643, 0.5615, 0.0561], ["Ta", 0.1409, 0.8323, 0.4623], ["O", 0.1959, 0.9273, 0.5971], ["O", 0.324, 0.4506, 0.2612], ["O", 0.1025, 0.6187, 0.7558], ["O", 0.2665, 0.3218, 0.0538], ["O", 0.3601, 0.8821, 0.1608]]}, "structure_after_r2scan": {"lattice_angstrom": [[11.273, -0.383, 0.168], [-0.383, 11.125, -0.172], [0.168, -0.172, 11.542]], "sites_fractional": [["O", 0.738, 0.6604, 0.2602], ["La", 0.4301, 0.1624, 0.0441], ["Ta", 0.8069, 0.8128, 0.8919], ["O", 0.1077, 0.3331, 0.7714], ["N", 0.8632, 0.6661, 0.8133], ["O", 0.1205, 0.0302, 0.8482], ["O", 0.6064, 0.3637, 0.5163], ["La", 0.5035, 0.8854, 0.8335], ["O", 0.7986, 0.3233, 0.9613], ["O", 0.583, 0.592, 0.6479], ["Ta", 0.4697, 0.1989, 0.7465], ["O", 0.2536, 0.5022, 0.9434], ["O", 0.8845, 0.356, 0.1887], ["O", 0.2807, 0.7537, 0.4817], ["N", 0.8604, 0.3517, 0.4726], ["Ta", 0.0197, 0.6651, 0.8961], ["O", 0.7273, 0.1325, 0.0989], ["O", 0.0667, 0.2707, 0.9683], ["Ta", 0.6327, 0.7123, 0.5274], ["O", 0.0902, 0.4607, 0.1724], ["O", 0.7857, 0.6276, 0.5158], ["Ta", 0.4534, 0.104, 0.3472], ["O", 0.8958, 0.1644, 0.8059], ["O", 0.829, 0.1151, 0.4037], ["Ta", 0.3646, 0.8812, 0.5813], ["O", 0.9316, 0.0354, 0.5941], ["O", 0.0843, 0.9946, 0.3874], ["N", 0.1278, 0.9537, 0.1005], ["Ta", 0.8112, 0.0645, 0.7013], ["O", 0.0986, 0.2096, 0.5455], ["La", 0.078, 0.1721, 0.139], ["Ta", 0.9431, 0.3302, 0.8598], ["N", 0.1853, 0.7446, 0.9159], ["O", 0.3498, 0.5045, 0.7289], ["O", 0.5927, 0.0993, 0.4296], ["O", 0.5225, 0.0733, 0.2041], ["O", 0.922, 0.0311, 0.1714], ["Ta", 0.2949, 0.6549, 0.8142], ["O", 0.6589, 0.7021, 0.9401], ["O", 0.2797, 0.6483, 0.1294], ["O", 0.5333, 0.8402, 0.5792], ["Ta", 0.7125, 0.2491, 0.4651], ["La", 0.1849, 0.1177, 0.69], ["O", 0.2832, 0.1214, 0.2085], ["O", 0.6852, 0.2888, 0.2999], ["Ta", 0.7306, 0.2909, 0.1206], ["La", 0.7215, 0.9878, 0.2501], ["O", 0.3849, 0.2785, 0.6156], ["Ta", 0.4726, 0.4467, 0.6293], ["Ta", 0.1793, 0.9166, 0.9423], ["O", 0.5268, 0.5881, 0.153], ["Ta", 0.2495, 0.4885, 0.1288], ["O", 0.7387, 0.8236, 0.4362], ["N", 0.7439, 0.9231, 0.7833], ["Ta", 0.9353, 0.53, 0.107], ["O", 0.8664, 0.4109, 0.7465], ["O", 0.5447, 0.1142, 0.859], ["N", 0.9768, 0.8505, 0.9301], ["O", 0.9257, 0.8296, 0.2774], ["N", 0.0541, 0.2489, 0.3311], ["Ta", 0.6593, 0.6941, 0.119], ["La", 0.5364, 0.4406, 0.3114], ["O", 0.9258, 0.5625, 0.3037], ["Ta", 0.9943, 0.1249, 0.4397], ["N", 0.3455, 0.9668, 0.3889], ["La", 0.3976, 0.7231, 0.2752], ["O", 0.5577, 0.3556, 0.7556], ["Ta", 0.9518, 0.8688, 0.108], ["La", 0.2428, 0.3487, 0.446], ["O", 0.0811, 0.4751, 0.4511], ["La", 0.9578, 0.5518, 0.6142], ["Ta", 0.2176, 0.3399, 0.8981], ["Ta", 0.2499, 0.9517, 0.2265], ["N", 0.9825, 0.4921, 0.9475], ["O", 0.4075, 0.0394, 0.6672], ["N", 0.3365, 0.7894, 0.7129], ["O", 0.3409, 0.9754, 0.9333], ["Ta", 0.9662, 0.3975, 0.3509], ["O", 0.0041, 0.7392, 0.4828], ["N", 0.9892, 0.6884, 0.0883], ["Ta", 0.8544, 0.7088, 0.3693], ["N", 0.7839, 0.8434, 0.0704], ["N", 0.3344, 0.2308, 0.8426], ["O", 0.4267, 0.6991, 0.8955], ["O", 0.5725, 0.3292, 0.101], ["La", 0.7094, 0.5037, 0.8666], ["O", 0.5825, 0.8171, 0.2009], ["O", 0.4122, 0.2637, 0.359], ["O", 0.1778, 0.7998, 0.2922], ["O", 0.4059, 0.4806, 0.4904], ["O", 0.5481, 0.6481, 0.4091], ["O", 0.7094, 0.1607, 0.6236], ["O", 0.7639, 0.5362, 0.0732], ["Ta", 0.1398, 0.8386, 0.4488], ["O", 0.1927, 0.9327, 0.5855], ["O", 0.3269, 0.4658, 0.2667], ["O", 0.1022, 0.6056, 0.7538], ["O", 0.2729, 0.3144, 0.0603], ["O", 0.3635, 0.8851, 0.1441]]}, "run_times": ["r²SCAN and HSE06 on the channel's crystal in our DFT code (4 atoms): 11 s on 16 vCPUs (Intel Xeon).", "melt, quench and vibrations of the glass with PET-MAD, 6 runs (99 atoms): 1,516 to 1,708 s each on 4 vCPUs (AMD EPYC).", "r²SCAN relaxation of the glass in our DFT code, 6 runs (99 atoms): 224 to 492 s each on 16 vCPUs (AMD EPYC, Intel Xeon).", "levels of the glass in our DFT code, once with HSE06 and twice with dielectric-dependent PBE0, 6 runs (99 atoms): 242 to 679 s each on 16 vCPUs (AMD EPYC, Intel Xeon).", "melt and quench of the insulator on the channel with PET-MAD, 10 runs (275 atoms): 923 to 1,655 s each on 16 vCPUs (AMD EPYC, Intel Xeon).", "r²SCAN relaxation of the stack in our DFT code, 10 runs (365 atoms): 432 to 1,088 s each on 16 vCPUs (Intel Xeon)."]}